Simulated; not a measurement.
{"property": "adsorption energy beyond DFT", "adsorbate": "ZnEt2", "adsorbate_name": "diethylzinc", "adsorbate_formula": "C4H10Zn", "surface": "bare monoclinic ZrO₂(-111)", "series": ["Adsorption of ZnEt2 on bare oxides, changing the oxide", "Adsorption of ZnEt2 on monoclinic ZrO₂(-111), changing how the surface is ended"], "definition": "The energy of the slab with one adsorbate, less those of the relaxed clean slab and the free adsorbate, so that a negative one means binding. It has no zero-point, thermal or spin–orbit term.", "slab": "The slab was cut from the bulk crystal, with 3 trilayers, of which the lowest is held. Its back is bare and relaxed. Its cell has 72 O and 36 Zr, and one adsorbate on one side, which is 0.75 per nm².", "structures": "A value beyond DFT is from single points on r²SCAN+rVV10's lattice and structures, and not at its own minimum. The structure with the adsorbate is the lowest found in which it stays whole, from poses that learned potentials proposed. Its Zn is bonded to 2 O of the surface; 1 of its C is bonded to 1 Zr of the surface.", "methods": {"RPA": "Exact exchange and the RPA's correlation on PBEsol's orbitals, with PAW, cutoffs of 570 eV for the orbitals and 200 eV for the response, and the DFT code's own corrections for that cutoff and for the mesh. It takes the whole slab, without spin, in a cell 22 Å high, with the Γ point, and the free adsorbate in a box. rSE adds renormalised single excitations.", "the functionals": "Plane-wave PAW DFT, with a dipole correction and Gaussian smearing of 0.01 eV, extrapolated to none. r²SCAN+rVV10 relaxed the slabs at a cutoff of 570 eV with the Γ point. rev-vdW-DF2, RPBE-D3, HSE06-D3 and ωB97M-V are self-consistent single points on those structures, at 510 eV (570 for ωB97M-V). D3 is the dftd3 library's, with zero damping for RPBE and Becke–Johnson damping for HSE06. The free adsorbate is in a box, at Γ, relaxed from a conformer that the learned potential OrbMol chose. The DFT code's cutoffs are the middle of a smooth edge, and its single points have its search for lower electronic states. The slab's runs have no spin, and that with the adsorbate was tested for a magnetic state."}, "known_errors": {"beyond DFT": "This sort of face and adsorbate is unchecked against measurements. Against 13 measured energies of small molecules on bare TiO₂, RPA+rSE erred by 0.23 eV (29%) on average, nearly all by binding too strongly, which missed our marks; RPA erred by 0.06 eV (8%) on average, which met our marks; r²SCAN+rVV10 erred by 0.14 eV (18%) in the same cases. rSE can overshoot in bonds to a metal with an empty d shell. In 76 adsorptions on covalent faces, mostly weak ones (with a median of 0.4 eV), correcting a cluster to CCSD(T) moved RPA+rSE by 0.03 eV (6%) on average, and the RPA alone lay 0.09 eV (17%) from the result. In tests of convergence alone, a finer mesh or a higher response cutoff moved the RPA by 0.01 eV (1%) on average.", "the functionals": "Against 25 measured energies of small molecules on bare MgO, TiO₂ and ZnO, r²SCAN+rVV10 passed our check. It missed them by 0.12 eV on average (20% of their mean), always binding too strongly, and changes between like cases by 0.08 eV (23%). The other methods' errors in the energies were 9% in rev-vdW-DF2, 17% in RPBE-D3, 24% in HSE06-D3 and 19% in ωB97M-V. None of those adsorbates had Zn, so this case counts as unchecked. In 76 adsorptions of molecules on silicon and, less often, its oxide and nitride, mostly weak ones, the mean differences from our values corrected to CCSD(T) were 8% (0.05 eV) for r²SCAN+rVV10, 10% for rev-vdW-DF2, 12% for ωB97M-V, 15% for RPBE-D3 and 17% for HSE06-D3. In 70 random cases, two searches that were at least as thorough as this one differed by over 0.05 eV in five (by up to 1.2 eV, or about 50%), and in a sixth only one of them found a minimum with the molecule whole. So a lower structure is missed in a few per cent or more. In 25 cases, 1.3 to 2 times the area moved the energy by 0.02 eV on average (1%), and 0.19 at most. In 27 cases on nine crystalline faces, a slab half as thick again moved it by 0.01 eV on average (1%) and 0.08 at most, but on rutile TiO₂(110) the thickness moved it by up to 0.3 eV (12%)."}, "adsorption_energy_eV": {"RPA+rSE": -1.63, "RPA": -1.18, "r²SCAN+rVV10": -1.59, "rev-vdW-DF2": -1.09, "RPBE-D3": -0.97, "HSE06-D3": -1.67, "ωB97M-V": -1.62}, "agreement": "All the methods agree on the sign.", "parts_of_RPA+rSE_eV": {"without_correlation": 0.69, "RPA_correlation": -1.87, "single_excitations": -0.45}, "structure": {"about": "In Å, from the slab's nearest atom, with z along the outward normal.", "cell_ang": [[11.97, 0.0, 0.0], [-4.981, 11.115, 0.0], [0.0, 0.0, 33.0]], "adsorbate": ["Zn -1.44 -0.87 1.25", "C -3.84 0.87 1.77", "C -2.31 0.87 1.84", "H -4.30 1.72 2.29", "H -4.21 0.96 0.74", "H -4.26 -0.05 2.18", "H -2.00 0.82 2.89", "H -1.93 1.85 1.54", "C 0.40 -3.18 1.70", "C -1.07 -2.76 1.72", "H 0.95 -2.75 2.54", "H 0.55 -4.26 1.74", "H 0.93 -2.79 0.81", "H -1.67 -3.53 1.21", "H -1.45 -2.85 2.74"], "nearest_atoms_of_the_slab": ["O 0.00 0.00 0.00", "O -2.71 -0.95 -0.59", "O -2.68 2.97 -0.49", "Zr -2.15 -2.98 -1.14", "O -0.15 -2.37 -1.37", "Zr -1.53 1.08 -0.86", "O -0.89 -4.73 -0.92", "O -3.36 -4.54 -0.45", "O -5.79 1.34 -1.28", "Zr -4.63 -0.49 -1.42", "Zr 1.01 -4.18 -1.43", "O -3.38 1.10 -2.11", "O 2.92 -4.59 -0.56", "Zr -4.56 3.01 -1.45", "O -0.21 2.70 -0.84", "Zr 1.11 -0.73 -1.50", "O 2.97 -0.80 -0.46", "O 2.26 -2.61 -2.15", "O -5.66 3.80 -0.01", "O -6.53 -0.99 -0.86", "Zr -2.20 -6.41 -0.91", "Zr 4.13 -2.69 -0.90", "Zr -1.48 4.50 -1.17"]}, "run_times": ["the RPA on PBEsol's orbitals, in the DFT code (123 atoms): 61 s on one H200.", "the RPA on PBEsol's orbitals, in the DFT code (108 atoms): 62 s on one H100.", "the RPA on PBEsol's orbitals, for the free adsorbate, in the DFT code (15 atoms): 88 s on one H200."]}